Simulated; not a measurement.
{"formula": "NiPdPtAl", "space_group": "Pmmm", "property": "plasma frequency and Fermi velocity", "method": {"name": "r²SCAN", "program": "The DFT code and BoltzTraP2 26.3.1", "known_error": "In our tests on 28 metals, its plasma frequencies missed the measured ones by 13% in the median and were mostly too high, most of all in the magnets Fe and FeSn, at 1.7 and 2.6 times the measured."}, "notes": ["BoltzTraP2 interpolated the bands from 1530 irreducible k-points. The sums over the Fermi surface are at 300 K, without spin–orbit coupling. The plasma frequency is Drude's, unscreened. All electrons are taken to have one mean free path λ, which isn't calculated. Correlations that make electrons heavier are left out.", "These are the figures of the magnetic order that is given, and can change much with that order.", "The remaining notes are on the crystal's structure and ground state.", "r²SCAN can give a metal moments that are too large, or that the real one lacks, and can choose the wrong order."], "values": {"plasma_frequency_eV": 4.56, "rms_fermi_velocity_1e5_m_per_s": 4.42, "resistivity_times_mean_free_path_1e-16_ohm_m2": 12.2, "lowest_plasma_frequency_eV": 4.16, "highest_plasma_frequency_eV": 5.18, "resistivity_times_mean_free_path_along_best_axis_1e-16_ohm_m2": 9.95, "resistivity_times_mean_free_path_along_worst_axis_1e-16_ohm_m2": 14.0, "spin_polarisation_of_current_percent": 5}, "structure": {"cell": {"a": 3.544, "b": 3.88, "c": 3.913}, "sites": [["Ni", "1a", 0, 0, 0], ["Pd", "1f", 0.5, 0.5, 0], ["Pt", "1d", 0.5, 0, 0.5], ["Al", "1g", 0, 0.5, 0.5]], "relaxed_in": "r²SCAN", "starting_structure": "a calculated one from the Alexandria database"}, "ground_state": {"method": "r²SCAN", "program": "dft", "energy_above_hull_meV_per_atom": 52, "magnetic_order": "ferromagnetic"}, "notes_on_the_results": {"notes": ["The plasma frequency is 5.18 eV along a, 4.25 along c and 4.16 along b, with a root mean square of 4.56.", "The resistivity times λ is 9.95 × 10⁻¹⁶ Ω m² along a, 13.4 along c and 14.0 along b, with a harmonic mean of 12.2.", "The mean plasma frequency is 3.30 eV for the majority spin and 3.14 eV for the minority spin, which add in squares. In these sums the two spins have 0.10 and 0.45 states per eV and atom, with root-mean-square velocities of 7.53 and 3.36 × 10⁵ m/s. With one relaxation time, the current's spin polarisation is 5%, in favour of the majority spin."]}, "run_times": {"this_property": ["r²SCAN single point with band energies, 6 runs (4 atoms, 4,056 k-points, spin-polarised): from 16 s (bands at 320 k-points) to 24 s (bands at 765 k-points) on 16 vCPUs (AMD EPYC), summing to 1.9 min.", "BoltzTraP2, band interpolation and Boltzmann transport, 3 runs (4 atoms, 12 bands): from 10 s (234 irreducible k-points) to 26 s (1,530 irreducible k-points) on 4 vCPUs (AMD EPYC), summing to 51 s.", "Together these used 33 vCPU-minutes."]}}